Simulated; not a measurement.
{"formula": "Y7O6F9", "space_group": "C2", "property": "electric field gradients and quadrupole couplings", "method": {"name": "r²SCAN", "program": "dft", "known_error": "In our tests on 74 crystals, 83 quadrupole couplings of various elements lay typically 10% from the measured ones, and within 25% four times in five, though small ones can be far off."}, "notes": ["The gradients are for atoms at rest. Vzz is the tensor's principal value of largest size. A coupling is the size of eQVzz/h, for the isotope's tabulated quadrupole moment Q (Stone, IAEA, INDC(NDS)-0833, 2021). A site's number counts its element's sites in the structure's order.", "The remaining notes are on the crystal's structure and ground state.", "The gap in r²SCAN is typically 20 to 30% too narrow, by our tests."], "caution": "Some of these results are doubtful; see the notes after them.", "values": {"sites": {"Y1": {"Vzz_1e21_V_per_m2": -3.55, "asymmetry": 0.5}, "Y2": {"Vzz_1e21_V_per_m2": -3.8, "asymmetry": 0.6}, "Y3": {"Vzz_1e21_V_per_m2": -4.34, "asymmetry": 0.97}, "Y4": {"Vzz_1e21_V_per_m2": -3.48, "asymmetry": 0.64}, "Y5": {"Vzz_1e21_V_per_m2": 9.09, "asymmetry": 0.04}, "Y6": {"Vzz_1e21_V_per_m2": -3.44, "asymmetry": 0.87}, "Y7": {"Vzz_1e21_V_per_m2": 7.54, "asymmetry": 0.67}, "O1": {"Vzz_1e21_V_per_m2": 0.91, "asymmetry": 0.78, "Vzz_axis": "at 86° to its shortest bond (to Y)", "isotope": "17O", "quadrupole_coupling_size_MHz": 0.564, "highest_NQR_line_MHz": 0.155}, "O2": {"Vzz_1e21_V_per_m2": 0.89, "asymmetry": 0.79, "Vzz_axis": "at 88° to its shortest bond (to Y)", "isotope": "17O", "quadrupole_coupling_size_MHz": 0.552, "highest_NQR_line_MHz": 0.151}, "O3": {"Vzz_1e21_V_per_m2": 1.0, "asymmetry": 0.97, "isotope": "17O", "quadrupole_coupling_size_MHz": 0.621, "highest_NQR_line_MHz": 0.165}, "O4": {"Vzz_1e21_V_per_m2": 1.04, "asymmetry": 0.77, "Vzz_axis": "at 79° to its shortest bond (to Y)", "isotope": "17O", "quadrupole_coupling_size_MHz": 0.642, "highest_NQR_line_MHz": 0.176}, "O5": {"Vzz_1e21_V_per_m2": 0.97, "asymmetry": 0.55, "Vzz_axis": "at 88° to its shortest bond (to Y)", "isotope": "17O", "quadrupole_coupling_size_MHz": 0.599, "highest_NQR_line_MHz": 0.171}, "O6": {"Vzz_1e21_V_per_m2": 0.88, "asymmetry": 0.83, "Vzz_axis": "at 86° to its shortest bond (to Y)", "isotope": "17O", "quadrupole_coupling_size_MHz": 0.543, "highest_NQR_line_MHz": 0.148}, "O7": {"Vzz_1e21_V_per_m2": -0.43, "asymmetry": 0.55, "Vzz_axis": "at 44° to its shortest bond (to Y)", "isotope": "17O", "quadrupole_coupling_size_MHz": 0.267, "highest_NQR_line_MHz": 0.076}, "F1": {"Vzz_1e21_V_per_m2": 0.82, "asymmetry": 0.88}, "F2": {"Vzz_1e21_V_per_m2": 0.81, "asymmetry": 0.82}, "F3": {"Vzz_1e21_V_per_m2": -1.77, "asymmetry": 0.58}, "F4": {"Vzz_1e21_V_per_m2": -1.73, "asymmetry": 0.67}, "F5": {"Vzz_1e21_V_per_m2": -2.52, "asymmetry": 0.33}, "F6": {"Vzz_1e21_V_per_m2": -2.27, "asymmetry": 0.72}, "F7": {"Vzz_1e21_V_per_m2": -2.56, "asymmetry": 0.62}, "F8": {"Vzz_1e21_V_per_m2": -3.39, "asymmetry": 0.65}, "F9": {"Vzz_1e21_V_per_m2": -1.35, "asymmetry": 0.08}, "F10": {"Vzz_1e21_V_per_m2": 2.91, "asymmetry": 0.55}}}, "structure": {"cell": {"a": 38.525, "b": 5.526, "c": 5.437, "beta": 90.17}, "sites": [["Y", "4c", 0.0352, 0.0018, 0.2102], ["Y", "4c", 0.0352, 0.5028, 0.7912], ["Y", "4c", 0.1063, 0.0326, 0.7995], ["Y", "4c", 0.1061, 0.5282, 0.2069], ["Y", "4c", 0.1764, 0.5, 0.7887], ["Y", "4c", 0.1771, 0.9743, 0.2112], ["Y", "4c", 0.2495, 0.0494, 0.7761], ["O", "2a", 0, 0.2408, 0], ["O", "2a", 0, 0.7405, 0], ["O", "4c", 0.0718, 0.2768, 0.0186], ["O", "4c", 0.0716, 0.7773, 0.9849], ["O", "4c", 0.1431, 0.7519, 0.976], ["O", "4c", 0.1451, 0.2517, 0.0319], ["O", "4c", 0.216, 0.7701, 0.9618], ["F", "2b", 0, 0.3201, 0.5], ["F", "2b", 0, 0.8191, 0.5], ["F", "4c", 0.0658, 0.1769, 0.5291], ["F", "4c", 0.0659, 0.678, 0.4732], ["F", "4c", 0.1306, 0.3685, 0.5575], ["F", "4c", 0.1325, 0.8609, 0.4572], ["F", "4c", 0.1941, 0.6153, 0.4074], ["F", "4c", 0.1947, 0.132, 0.5932], ["F", "4c", 0.2144, 0.2703, 0.047], ["F", "4c", 0.2498, 0.4238, 0.6127]], "relaxed_in": "r²SCAN", "starting_structure": "a calculated one from the Materials Project"}, "ground_state": {"method": "r²SCAN", "program": "dft", "energy_above_hull_meV_per_atom": 13, "magnetic_order": "none"}, "notes_on_the_results": {"notes": ["By Löwdin's projections, O3's p orbital along the axis of Vzz holds 1.67 electrons, and the two across it 1.67 each on average; O4's p orbital along the axis of Vzz holds 1.67 electrons, and the two across it 1.68 each on average; O5's p orbital along the axis of Vzz holds 1.67 electrons, and the two across it 1.67 each on average. These counts move charge from anions to cations, so they compare only between sites with like neighbours, and to about 0.03 electron. In our tests an imbalance of under 0.2 electron followed the gradient poorly.", "Where the asymmetry is near 1, Vzz's sign and axis say little."]}, "run_times": {"this_property": ["r²SCAN single point with electric field gradients (44 atoms, 70 k-points): 36 s on 16 vCPUs (AMD EPYC).", "r²SCAN single point (44 atoms, 70 k-points): 46 s on 16 vCPUs (AMD EPYC).", "Together these used 22 vCPU-minutes."]}}